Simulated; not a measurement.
{"formula": "FeRhF6", "space_group": "R-3", "property": "refractive index and optical absorption", "method": {"name": "r²SCAN+U by independent particles, moved to HSE06's gap, without excitons, local fields, phonons or spin–orbit coupling", "program": "dft", "known_error": "We have no test on magnets, and in our tests on 54 other crystals with direct gaps over 1.2 eV, it missed the refractive index measured below the gap by 3% on average."}, "notes": ["In a magnet one shift for all transitions is crude, and those within an ion's own shell, which colour many such crystals, are missing.", "The onsets share the error of HSE06's gap. In our tests on 44 magnetic insulators of 3d metals, HSE06 missed the measured gap, mostly an edge of absorption, by 0.7 eV on average, and was usually too wide.", "Coordinates of k are in the reciprocal axes of the conventional cell.", "The remaining notes are on the crystal's structure and ground state.", "In our tests on five chlorides and bromides, the gap in r²SCAN with a U was up to 1.5 eV too narrow. We have tested no fluoride, whose gap may be several eV too narrow.", "r²SCAN+U can choose the wrong magnetic order, or give one to a crystal that really has none."], "values": {"refractive_index_at_long_wavelengths": 1.78, "electronic_permittivity": 3.18, "refractive_index_at_589_nm": 1.85, "refractive_index_at_589_nm_by_polarisation": {"across c": 1.83, "along c": 1.89}, "birefringence_at_long_wavelengths": 0.041, "birefringence_at_589_nm": 0.056, "abbe_number": 12, "onset_of_direct_absorption_at_1_per_μm_eV": 3.17, "onset_above_band_gap_eV": 0.1, "onset_of_direct_absorption_at_10_per_μm_eV": 3.43, "direct_absorption_at_589_nm_per_μm": 0, "efficiency_of_an_ideal_solar_cell_0.5_μm_thick_by_direct_absorption_percent": 2.9}, "structure": {"cell": {"a": 4.967, "c": 13.601}, "sites": [["Fe", "3a", 0, 0, 0], ["Rh", "3b", 0, 0, 0.5], ["F", "18f", 0.0028, 0.3598, 0.7489]], "relaxed_in": "r²SCAN+U (U = 2.5 eV on Fe)", "starting_structure": "a calculated one from the Alexandria database"}, "ground_state": {"method": "r²SCAN+U", "program": "dft", "energy_above_hull_meV_per_atom": 22, "magnetic_order": "ferromagnetic"}, "notes_on_the_results": {"notes": ["Every transition is moved up by 1.52 eV, which makes the least direct gap 3.16 eV, as in HSE06. The band gap in HSE06 is 3.07 eV, and without a phonon or the flip of a spin nothing is absorbed between the two.", "The transition across r²SCAN+U's least direct gap, at a point near k = (0.01, 0.35, 0.7), is weak: its Kane energy 2|p|²/m is 0.02 eV, as a mean over polarisations (0.01 across c and 0.05 along c). No transition at that point up to 3.0 eV higher has a mean Kane energy of 1 eV.", "The polarisations' onsets lie close together: their spread, from where one reaches 1 per μm to where all do, is 0.03 eV.", "Up to 10 eV, the mean ε₂, smoothed, has 5 peaks, of which the lowest in energy and the most prominent are 2.9 at 3.6 eV, 1.9 at 4.3 eV, 4.0 at 6.6 eV and 3.8 at 8.0 eV.", "Sunlight (AM1.5G) offers 1.5 mA/cm² above the band gap of 3.07 eV, of which a film 500 nm thick on a mirror, with no reflection at its front, absorbs 1.1 by direct transitions. With only the radiative loss of a perfect absorber with that gap, a film's efficiency would be 2.9%."]}, "run_times": {"this_property": ["HSE06 single point with band energies (8 atoms, 81 k-points, bands at 7 k-points, spin-polarised): 18 s on 16 vCPUs (AMD EPYC).", "r²SCAN+U single point with independent-particle optics, 2 runs (8 atoms, 8×8×8 k-mesh, spin-polarised): 52 s (1 k-point for the optics, 22 empty bands) and 10 min (33 empty bands) on 4 vCPUs (AMD EPYC).", "Together these used 48 vCPU-minutes."]}}